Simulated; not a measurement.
{"formula": "Rb2NaTaSe4", "space_group": "Fddd", "property": "orbital make-up of the electronic states", "method": {"name": "r²SCAN+rVV10, with Löwdin's projections of the states", "program": "our DFT code", "known_error": "In our tests on 61 crystals, our DFT code and VASP agreed within 0.05 eV on a centre and 1 point on a share nine times in ten, but another choice of orbitals often changes a share by 10 to 60% of itself, and typically moves a centre by 0.1 eV, or by 0.3 for an early metal's d and 0.7 for a metal's p."}, "notes": ["Our DFT code projects the states on free atoms' orbitals, made orthogonal by Löwdin's method, and our own script averages over energy, so counts and shares are approximate.", "A shell's centre is the mean energy of the middle 80% of its filled states, over all its element's atoms, and its marks are the means around their 10% and 90% points. Its count includes its share of the bonds, so a formally empty shell has one too.", "Energies are from the valence-band top, and states are counted down to −17 eV. A shell may have gaps between its marks, so its centre is a mean and needn't be a level. Weight in a distant band can pull a mark far out, and the centre too.", "The shares of the highest filled and the lowest empty state are means over any states that are degenerate with them. Those within 0.3 eV can differ, since a flatter band nearby can outweigh that state.", "The rest of the states lies in shells that aren't named, such as most elements' outer s, or in no orbital, as between the atoms. Most metals' empty p shells aren't projected on, so their neighbours' counts and shares take in part of that weight.", "These states are calculated without spin–orbit coupling, which would split Rb 4p, Se 4p and Ta 5d.", "The remaining notes are on the crystal's structure and ground state.", "The gap in r²SCAN+rVV10 is typically 20 to 30% too narrow, by our tests."], "values": {"filled_shells": {"Rb 4p": {"electrons_per_atom": 6.0, "centre_eV": -10.93, "lower_mark_eV": -11.1, "upper_mark_eV": -10.8}, "Ta 5d": {"electrons_per_atom": 3.7, "centre_eV": null, "lower_mark_eV": null, "upper_mark_eV": -1.6}, "Se 4p": {"electrons_per_atom": 4.8, "centre_eV": -1.63, "lower_mark_eV": -2.8, "upper_mark_eV": -0.4}}, "shares_within_0.3_eV_of_the_valence_band_top_percent": {"Se 4p": 96, "Ta 5d": 1, "the rest": 3}, "shares_within_0.3_eV_of_the_conduction_band_bottom_percent": {"Ta 5d": 62, "Se 4p": 21, "the rest": 17}, "shares_of_the_highest_filled_state_percent": {"Se 4p": 97, "the rest": 2}, "shares_of_the_lowest_empty_state_percent": {"Ta 5d": 57, "Se 4p": 15, "the rest": 28}}, "structure": {"origin_choice": 2, "cell": {"a": 6.521, "b": 13.638, "c": 24.881}, "sites": [["Rb", "16g", 0.125, 0.125, 0.3043], ["Na", "8a", 0.125, 0.125, 0.125], ["Ta", "8b", 0.125, 0.125, 0.625], ["Se", "32h", 0.0836, 0.2705, 0.8195]], "relaxed_in": "r²SCAN+rVV10", "starting_structure": "a calculated one from the Alexandria database"}, "ground_state": {"method": "r²SCAN+rVV10", "program": "our DFT code", "energy_above_hull_meV_per_atom": 98, "magnetic_order": "none"}, "notes_on_the_results": {"notes": ["Part of Ta 5d lies far down, among the s bands, which pull its lower mark down to −7.1 eV, and can pull its centre too, which comes out at −2.25 eV, so neither is given as a value.", "The highest energy at which Rb 4p holds most of the states is −10.77 eV, and the next band begins 7.35 eV above that."]}, "run_times": {"this_property": ["Our DFT code, r²SCAN+rVV10 single point with density of states (16 atoms, 5×5×5 k-mesh, 10×10×10 k-mesh for the density of states): 2.8 min on 16 vCPUs (Intel Xeon)."]}}